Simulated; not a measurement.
{"formula": "Pb2MnPuO6", "space_group": "C2/m", "property": "relaxed structure and formation energy", "method": {"name": "r²SCAN+U (U = 1.7 eV on Mn)", "program": "dft", "known_error": "On oxides and halides with a U in our tests, it missed measured formation enthalpies by 0.03 eV per atom and volumes by 1% on average."}, "notes": ["A learned potential took the relaxation's first steps, and DFT finished it. No distortion of lower symmetry was looked for, except any that an order of spins or orbitals brings, so the crystal may be unstable against one.", "The values with spin–orbit coupling rest on a further run, with no atom moved and the spins started along c. All the others leave it out. With Pa to Cm we haven't tested the coupling's effect on the formation energy against measurement, and it can differ much between functionals and between programs.", "The hull is built from a list of measured and predicted phases of these elements, in the same method. Most of those were relaxed by a learned potential and then loosely by DFT, which in a few left the potential's cell as it was.", "The energies of the metals with a U, and of O₂, F₂ and Cl₂, each have a shift that is fitted to measured formation enthalpies.", "The density takes Pu's mass number as 244.", "A label such as O1 counts that element's sites, in the structure's order.", "Our list of phases has no other structure of this formula, so none was compared.", "A partly filled 5f shell has several states in r²SCAN, and a calculation can end in one that is up to 0.1 eV per atom above the lowest, with another gap and another ranking of the magnetic orders.", "The moments on plutonium are the spins alone, without the orbital moment, which opposes the spin and is usually as large or larger. The real moments on plutonium, and their order, may be quite different, or they may vanish.", "Plutonium has no stable isotope, so this crystal is radioactive.", "Its gap is called direct or indirect in the zone of the magnetic cell, which is twice as large as the crystal's primitive cell and folds its bands. r²SCAN puts the filled 5f levels of plutonium too high and the empty ones too low, so the real gap may be much wider than r²SCAN's, as it was by 1.5 to 2 eV in our tests of three dioxides.", "r²SCAN+U can choose the wrong magnetic order, or give one to a crystal that really has none."], "caution": "Some of these results are doubtful; see the notes after them.", "structure": {"cell": {"a": 9.909, "b": 5.718, "c": 6.038, "beta": 123.43}, "sites": [["Pb", "4i", 0.262, 0, 0.8064], ["Mn", "2a", 0, 0, 0], ["Pu", "2d", 0, 0.5, 0.5], ["O", "4i", 0.2724, 0, 0.3422], ["O", "8j", 0.0552, 0.2368, 0.8324]], "relaxed_in": "r²SCAN+U (U = 1.7 eV on Mn)", "before_relaxation": {"source": "a calculated one from the Alexandria database", "space_group": "C2/m", "cell": {"a": 10.151, "b": 5.919, "c": 6.05, "beta": 125.73}, "sites": [["Pb", "4i", 0.2527, 0, 0.7908], ["Mn", "2a", 0, 0, 0], ["Pu", "2d", 0, 0.5, 0.5], ["O", "4i", 0.2657, 0, 0.3436], ["O", "8j", 0.0538, 0.2489, 0.803]]}}, "values": {"formation_energy_eV_per_atom": -2.122, "energy_above_hull_meV_per_atom": 95, "band_gap_eV": 1.27, "gap_is_direct": false, "least_direct_gap_eV": 1.34, "density_g_per_cm3": 9.41, "volume_Å3_per_atom": 14.28, "magnetic_order": "antiferromagnetic", "kind_of_order_is_decided_in_this_method": true, "net_moment_μB_per_formula_unit": 0.0, "formation_energy_with_spin_orbit_eV_per_atom": -2.09, "band_gap_with_spin_orbit_eV": 1.2, "dimensions_of_bonding": 3, "is_polar": false, "nearest_neighbours_Å": {"Pu–O": 1.9, "Mn–O": 1.94, "Pb–O": 2.44}, "neighbours": {"Pb": "7 O (4 at 2.44 to 2.53 and 3 at 2.86 to 2.96 Å) [3 more O at 3.18 to 3.20 Å]", "Mn": "6 O (4 at 1.94 and 2 at 2.33 Å) [MnO₆ octahedron, uneven bonds, angles 87 to 93°]", "Pu": "6 O (2 at 1.90 and 4 at 2.32 Å, the nearest two 180° apart) [PuO₆ octahedron, uneven bonds, angles 81 to 99°]", "O1": "1 Pu at 1.90 Å, 1 Mn at 2.33 Å and 3 Pb (1 at 2.86 and 2 at 2.96 Å)", "O2": "1 Mn at 1.94 Å, 1 Pu at 2.32 Å and 2 Pb at 2.44 and 2.53 Å"}, "shortest_distances_of_other_pairs_Å": {"Pb–Mn": 3.38, "Pb–Pu": 3.5, "Pb–Pb": 3.78}, "lowest_mixture_of_other_formulas": [{"formula": "PbMnO3", "space_group": "R-3", "share_of_atoms": 0.5, "formation_energy_eV_per_atom": -1.699, "structure_is_from": "Alexandria"}, {"formula": "PuO2", "space_group": "Fm-3m", "share_of_atoms": 0.3, "formation_energy_eV_per_atom": -3.679, "structure_is_from": "the Materials Project"}, {"formula": "PbO", "space_group": "P4/nmm", "share_of_atoms": 0.2, "formation_energy_eV_per_atom": -1.322, "structure_is_from": "the Materials Project"}], "energy_above_that_mixture_meV_per_atom": 95}, "notes_on_the_results": {"notes": ["Through its 7 O, Pb shares edges with 4 Pb, 3 Mn and 3 Pu, and corners with 2 Pb, 1 Mn and 1 Pu. Through its 6 O, Mn shares edges with 6 Pb, and corners with 2 Pb and 6 Pu. Through its 6 O, Pu shares edges with 6 Pb, and corners with 2 Pb and 6 Mn.", "The formation energy is relative to fcc Pb, Mn's fitted energy, distorted δ-Pu (not its usual form, antiferromagnetic in r²SCAN, unlike the real metal) and O₂'s fitted energy.", "Occupations of the d shells' natural orbitals, out of 1 for each spin, with U = 1.7 eV on Mn: Mn, majority 1.00 × 2, 0.99, 0.96, 0.48 and minority 0.25, 0.12, 0.10, 0.07 × 2.", "The electrons with a U may settle in several states, and this is the lowest that a search found in this cell."]}, "run_times": {"relaxation_and_ground_state": ["The learned potential PET-OMat, first guess at the structure, which DFT may not use (10 atoms): 7 s on 4 vCPUs (Intel Xeon).", "r²SCAN+U single point, 15 runs (spin-polarised): from 17 s (10 atoms, 48 k-points, light settings) to 3.3 min (20 atoms, 24 k-points, light settings) on 4 vCPUs, summing to 18 min.", "r²SCAN+U single point, 14 runs (spin-polarised): from 10 s (10 atoms, 48 k-points, light settings) to 9.5 min (20 atoms, 150 k-points) on 16 vCPUs, summing to 18 min.", "r²SCAN+U search for the lowest filling of the orbitals, 2 runs (spin-polarised, light settings): 43 s (10 atoms, 16 k-points) and 1.9 min (20 atoms, 8 k-points) on 4 vCPUs (Intel Xeon).", "r²SCAN+U relaxation, 3 runs (spin-polarised): from 90 s to 2.7 min (both of those: 20 atoms, 36 k-points, 9 steps) on 16 vCPUs, summing to 6.7 min.", "r²SCAN+U single point with band energies, 4 runs (20 atoms, spin-polarised): from 74 s (24 k-points, bands at 13 k-points) to 3.7 min (150 k-points, bands at 131 k-points) on 16 vCPUs (Intel Xeon), summing to 11 min.", "r²SCAN+U+SOC single point with band energies (20 atoms, 24 k-points, bands at 13 k-points): 4.7 min on 16 vCPUs (Intel Xeon).", "Together these used 12 vCPU-hours."]}}